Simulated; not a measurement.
{"formula": "Hf2Pd2Cu2InAl", "space_group": "P-4m2", "property": "electric field gradients and quadrupole couplings", "method": {"name": "r²SCAN", "program": "our DFT code", "known_error": "In our tests on 74 crystals, 83 quadrupole couplings of various elements lay typically 10% from the measured ones, and within 25% four times in five, though small ones can be far off."}, "notes": ["The gradients are for atoms at rest. Vzz is the tensor's principal value of largest size. A coupling is the size of eQVzz/h, for the isotope's tabulated quadrupole moment Q (Stone, IAEA, INDC(NDS)-0833, 2021). A site's number counts its element's sites in the structure's order.", "Spin–orbit coupling is left out, which can move the gradients at and beside Hf and In. In our tests it moved some heavy elements' by next to nothing, and Bi's in Bi₂Se₃ by over half.", "The gradient at Pd is what is left of large parts that cancel. In our repeats of gradients over 0.3 × 10²¹ V/m² that passed our other checks, our DFT code's and VASP's sizes differed by over a quarter at 3 of 36 sites of Pd and 12 of 55 of Pt."], "caution": "Some of these results are doubtful; see the notes after them.", "structure": {"cell": {"a": 4.483, "c": 6.437}, "sites": [["Hf", "1a", 0, 0, 0], ["Hf", "1c", 0.5, 0.5, 0.5], ["Pd", "2g", 0, 0.5, 0.2663], ["Cu", "2g", 0, 0.5, 0.7357], ["In", "1b", 0.5, 0.5, 0], ["Al", "1d", 0, 0, 0.5]], "relaxed_in": "r²SCAN", "starting_structure": "a calculated one from the Open Quantum Materials Database"}, "values": {"sites": {"Hf1": {"Vzz_1e21_V_per_m2": -4.46, "asymmetry": 0.0, "isotope": "177Hf", "quadrupole_coupling_size_MHz": 363, "highest_NQR_line_MHz": 77.8}, "Hf2": {"Vzz_1e21_V_per_m2": 7.45, "asymmetry": 0.0, "isotope": "177Hf", "quadrupole_coupling_size_MHz": 607, "highest_NQR_line_MHz": 130}, "Pd": {"Vzz_1e21_V_per_m2": 2.49, "asymmetry": 0.65, "isotope": "105Pd", "quadrupole_coupling_size_MHz": 39.8, "highest_NQR_line_MHz": 11.2}, "Cu": {"Vzz_1e21_V_per_m2": 0.92, "asymmetry": 0.72, "Vzz_axis": "at right angles to c", "isotope": "63Cu", "quadrupole_coupling_size_MHz": 4.91, "highest_NQR_line_MHz": 2.65}, "In": {"Vzz_1e21_V_per_m2": 0.87, "asymmetry": 0.0, "isotope": "115In", "quadrupole_coupling_size_MHz": 16.2, "highest_NQR_line_MHz": 2.69}, "Al": {"Vzz_1e21_V_per_m2": 0.26, "asymmetry": 0.0, "isotope": "27Al", "quadrupole_coupling_size_MHz": 0.906, "highest_NQR_line_MHz": 0.272}}}, "ground_state": {"method": "r²SCAN", "program": "our DFT code", "energy_above_hull_meV_per_atom": 15, "magnetic_order": "none"}, "notes_on_the_results": {"notes": ["By Löwdin's projections, Cu's d orbitals hold 9.70 electrons, and dxy + dx²−y² − (dxz + dyz)/2 − dz² is 0.00, with z along the axis of Vzz. These counts move charge from anions to cations, so they compare only between sites with like neighbours, and to about 0.03 electron. A positive imbalance makes Vzz more positive, but uneven p orbitals, which aren't counted, often outweigh it.", "At Hf1, Hf2, Pd, In and Al, a coarser mesh of k-points may change the gradient by up to a quarter, or by 0.04 × 10²¹ V/m² where it is small."]}, "run_times": {"this_property": ["Our DFT code, r²SCAN single point with electric field gradients (8 atoms, 2,916 k-points): 33 s on 16 vCPUs (AMD EPYC).", "Our DFT code, r²SCAN single point with electric field gradients (8 atoms, 1,372 k-points): 63 s on 4 vCPUs (AMD EPYC).", "Our DFT code, r²SCAN single point (8 atoms, 640 k-points): 51 s on 4 vCPUs (AMD EPYC).", "Together these used 16 vCPU-minutes."]}}